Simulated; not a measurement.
{"formula": "Hf4NiP", "space_group": "P4/mcc", "property": "surface energy and work function", "of": {"face": "(0 0 1)", "terminations": ["NiP, with 4 Hf at 1.31 Å beneath it as cut", "4 Hf, with NiP at 1.31 Å beneath it as cut"]}, "method": {"name": "r²SCAN on a slab", "program": "dft", "known_error": "In our r²SCAN tests, work functions were 0.2 eV too low on average and up to 0.7 (37 faces of 16 crystals), and five elements' mean surface energies within 21% of measurement; compounds' are untested."}, "notes": ["The slab has no spin, so any moment that Ni would take up at the face is left out.", "The surface stress is rough: in our test on one face of a metal, it went from 0.8 to 1.9 N/m with the mesh and the thickness.", "The slab's two sides differ, so its energy and stress are their means, and any pair of numbers is in the order of the terminations.", "The slab is bare and stoichiometric. A learned potential (PET-OMat) chose its cut and starting positions, from which r²SCAN relaxed it, with its middle held. A reconstruction may have been missed, and no other thickness was tried.", "The values leave out spin–orbit coupling."], "values": {"mean_surface_energy_J_per_m2": 2.04, "work_function_eV": [4.31, 4.04], "mean_tensile_surface_stress_averaged_over_directions_N_per_m": 1.0, "outer_atoms_move_out_from_slab_middle_A": [{"Ni": -0.15, "P": -0.28}, {"Hf": -0.15}]}, "structure": {"cell": {"a": 6.378, "c": 5.25}, "sites": [["Hf", "8m", 0.1575, 0.3366, 0], ["Ni", "2a", 0, 0, 0.25], ["P", "2c", 0.5, 0.5, 0.25]], "relaxed_in": "r²SCAN", "starting_structure": "a calculated one from the Materials Project", "slab": {"atoms": 24, "thickness_A": 10.5, "surface_cell": {"a": 6.38, "b": 6.38, "gamma": 90.0}}}, "ground_state": {"method": "r²SCAN", "program": "dft", "energy_above_hull_meV_per_atom": 64, "magnetic_order": "none"}, "notes_on_the_results": {"notes": ["The cut breaks 29.5 Hf–Hf (3.08 to 3.35 Å), 9.8 Hf–Ni (2.71 Å), 9.8 Hf–P (2.75 Å), 2.5 Ni–Ni (2.63 Å) and 2.5 P–P (2.63 Å) bonds per nm², for the two new faces together.", "Another cut of this face gives 2.02 J/m²."]}, "run_times": {"this_property": ["The learned potential PET-OMat, first guess at the structure, which DFT may not use (12 atoms): 13 s on 4 vCPUs (AMD EPYC).", "The learned potential PET-OMat, screening and relaxations of candidate slabs, 4 runs (at most 112 atoms): from 44 s (1 face) to 2.5 min (13 faces) on 16 vCPUs (AMD EPYC), summing to 5.1 min.", "r²SCAN relaxation in a fixed cell, 5 runs (cell with vacuum, 5 steps): from 32 s (24 atoms, 36 k-points) to 2.1 min (48 atoms, 18 k-points) on 16 vCPUs (AMD EPYC), summing to 5.8 min.", "r²SCAN single point, 9 runs: from 22 s (12 atoms, 1,053 k-points) to 2.9 min (48 atoms, 45 k-points, cell with vacuum) on 16 vCPUs, summing to 9.8 min.", "Together these used 5.5 vCPU-hours.", "These runs were for 5 cuts of its faces together."]}}